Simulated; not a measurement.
{"formula": "Na2Co2B12O21", "space_group": "C2/c", "property": "orbital make-up of the electronic states", "method": {"name": "r²SCAN+U (U = 2.3 eV on Co), with Löwdin's projections of the states", "program": "our DFT code", "known_error": "In our tests on eleven compounds of Cr to Ni, VASP's U, which acts on other orbitals than our DFT code's, gave the d states 1 to 9 points more of the valence edge, in one made the lowest empty state another band's, and moved the d states' centre up by up to 0.4 eV and the anion's p down by up to 0.6 in the five where those were compared, while another choice of orbitals often changes a share by 10 to 60% of itself."}, "notes": ["Our DFT code projects the states on free atoms' orbitals, made orthogonal by Löwdin's method, and our own script averages over energy, so counts and shares are approximate.", "A shell's centre is the mean energy of the middle 80% of its filled states, over all its element's atoms, and its marks are the means around their 10% and 90% points. Its count includes its share of the bonds, so a formally empty shell has one too.", "What a shell has below the lowest energy that is counted, as in the 2s bands of N, O and F, is left out, so its count can be short.", "Energies are from the valence-band top, and states are counted down to −12 eV. A shell may have gaps between its marks, so its centre is a mean and needn't be a level. Weight in a distant band can pull a mark far out, and the centre too.", "The U lowers the filled states of the shell that it acts on and raises the empty ones, so these figures depend on its size.", "The shares of the highest filled and the lowest empty state are means over any states that are degenerate with them. Those within 0.3 eV can differ, since a flatter band nearby can outweigh that state.", "The rest of the states lies in shells that aren't named, such as most elements' outer s, or in no orbital, as between the atoms. Most metals' empty p shells aren't projected on, so their neighbours' counts and shares take in part of that weight.", "The remaining notes are on the crystal's structure and ground state.", "In our tests on oxides, the gap in r²SCAN with a U missed measured ones by 0.5 eV on average, and was about as often too wide as too narrow.", "r²SCAN+U can choose the wrong magnetic order, or give one to a crystal that really has none."], "caution": "The crystal's structure or ground state is in some doubt; see the notes after the results.", "structure": {"cell": {"a": 22.721, "b": 4.566, "c": 17.143, "beta": 123.82}, "sites": [["Na", "8f", 0.1409, 0.0479, 0.4914], ["Co", "8f", 0.0478, 0.0061, 0.1054], ["B", "8f", 0.0143, 0.4495, 0.8271], ["B", "8f", 0.0566, 0.4821, 0.9924], ["B", "8f", 0.0883, 0.1449, 0.798], ["B", "8f", 0.1609, 0.4693, 0.1556], ["B", "8f", 0.1652, 0.2498, 0.2941], ["B", "8f", 0.2453, 0.3703, 0.8175], ["O", "4e", 0, 0.3761, 0.25], ["O", "8f", 0.0274, 0.3735, 0.4069], ["O", "8f", 0.0409, 0.2017, 0.9959], ["O", "8f", 0.0492, 0.2349, 0.706], ["O", "8f", 0.0769, 0.2586, 0.8615], ["O", "8f", 0.1038, 0.366, 0.5744], ["O", "8f", 0.1327, 0.2699, 0.1988], ["O", "8f", 0.1436, 0.0535, 0.3336], ["O", "8f", 0.1949, 0.2824, 0.1213], ["O", "8f", 0.208, 0.32, 0.7239], ["O", "8f", 0.2208, 0.43, 0.3549]], "relaxed_in": "r²SCAN+U (U = 2.3 eV on Co)", "starting_structure": "a measured one from the Crystallography Open Database"}, "values": {"filled_shells": {"Co 3d": {"electrons_per_atom": 7.2, "centre_eV": -2.4, "lower_mark_eV": -5.3, "upper_mark_eV": -0.4}, "B 2p": {"electrons_per_atom": 1.1, "centre_eV": -6.11, "lower_mark_eV": -8.6, "upper_mark_eV": -3.3}, "O 2p": {"electrons_per_atom": 4.9, "centre_eV": -4.23, "lower_mark_eV": -8.3, "upper_mark_eV": -1.6}}, "shares_within_0.3_eV_of_the_valence_band_top_percent": {"Co 3d": 54, "O 2p": 43, "B 2p": 1, "the rest": 2}, "shares_within_0.3_eV_of_the_conduction_band_bottom_percent": {"Co 3d": 95, "O 2p": 2, "B 2p": 2, "the rest": 1}, "shares_of_the_highest_filled_state_percent": {"O 2p": 59, "Co 3d": 38, "B 2p": 1, "the rest": 2}, "shares_of_the_lowest_empty_state_percent": {"Co 3d": 93, "B 2p": 3, "O 2p": 3, "the rest": 1}}, "ground_state": {"method": "r²SCAN+U", "program": "our DFT code", "energy_above_hull_meV_per_atom": 3, "magnetic_order": "antiferromagnetic"}, "notes_on_the_results": {"notes": ["The remaining notes are on the crystal's structure and ground state.", "The electrons with a U may settle in several states, and this is the lowest that a search found in this cell."]}, "run_times": {"this_property": ["Our DFT code, r²SCAN+U single point with density of states (148 atoms, 3×3×3 k-mesh, 140-point k-mesh for the density of states, spin-polarised): 35 min on 32 vCPUs (Intel Xeon)."]}}